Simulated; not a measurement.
{"formula": "SrAg2F8", "space_group": "I422", "property": "refractive index and optical absorption", "method": {"name": "r²SCAN by independent particles, moved to HSE06's gap, without excitons, local fields, phonons or spin–orbit coupling", "program": "dft", "known_error": "In our tests on 54 crystals with direct gaps over 1.2 eV, it missed the refractive index measured below the gap by 3% on average, while Abbe numbers were about a quarter too high, and absorption near the edge was often only half the measured."}, "notes": ["If this gap lies between the filled and the empty d levels of Ag, excitations within that shell can absorb light far below it.", "The onsets share the error of HSE06's gap. In our one test on a compound with trivalent Cu, Ag or Au, the mixed-valent AgO, HSE06's gap was a few tenths of an eV narrower than the measured one, though it often overstates other metals' gaps between d levels.", "Coordinates of k are in the reciprocal axes of the conventional cell.", "The remaining notes are on the crystal's structure and ground state.", "In our tests on oxides and fluorides of Cu or Ag that is beyond divalent, the gap in r²SCAN was typically 45 to 65% narrower than HSE06's, which may itself be too wide."], "values": {"refractive_index_at_long_wavelengths": 1.66, "electronic_permittivity": 2.75, "refractive_index_at_589_nm": 1.7, "refractive_index_at_589_nm_by_polarisation": {"across c": 1.64, "along c": 1.8}, "birefringence_at_long_wavelengths": 0.142, "birefringence_at_589_nm": 0.159, "abbe_number": 22, "onset_of_direct_absorption_at_1_per_μm_eV": 3.91, "onset_above_band_gap_eV": 0.31, "onset_of_direct_absorption_at_10_per_μm_eV": 4.31, "direct_absorption_at_589_nm_per_μm": 0, "efficiency_of_an_ideal_solar_cell_0.5_μm_thick_by_direct_absorption_percent": 0.1}, "structure": {"cell": {"a": 5.58, "c": 11.258}, "sites": [["Ag", "4d", 0, 0.5, 0.25], ["Sr", "2a", 0, 0, 0], ["F", "16k", 0.1705, 0.3194, 0.8684]], "relaxed_in": "r²SCAN", "starting_structure": "a calculated one, made by putting other elements into a structure from the Materials Project or the Crystallography Open Database and relaxing it with the learned potential PET-OMat"}, "ground_state": {"method": "r²SCAN", "program": "dft", "energy_above_hull_meV_per_atom": 0, "magnetic_order": "none"}, "notes_on_the_results": {"notes": ["Every transition is moved up by 1.68 eV, which makes the least direct gap 3.77 eV, as in HSE06. The band gap in HSE06 is 3.60 eV, and without phonons nothing is absorbed between the two.", "The transition across r²SCAN's least direct gap, at the zone-boundary point k = (0.5, 0.5, 0), is forbidden or nearly so: its Kane energy 2|p|²/m is under 0.01 eV. The first transition at that point whose mean Kane energy is 1 eV or more lies 2.53 eV higher.", "The polarisations' onsets lie close together: their spread, from where one reaches 1 per μm to where all do, is 0.06 eV.", "Up to 11 eV, the mean ε₂, smoothed, has peaks of 0.82 at 4.4 eV, 2.3 at 5.4 eV, 10 at 6.5 eV and 0.24 at 7.5 eV.", "In hindsight, the test on AgO probably shows no error of HSE06's."]}, "run_times": {"this_property": ["HSE06 single point with band energies (11 atoms, 75 k-points, bands at 3 k-points): 49 s on 16 vCPUs (AMD EPYC).", "r²SCAN single point with independent-particle optics, 2 runs (11 atoms, 5×5×5 k-mesh): 7 s (1 k-point for the optics, 22 empty bands) and 50 s (42 empty bands) on 4 vCPUs (AMD EPYC).", "Together these used 17 vCPU-minutes."]}}